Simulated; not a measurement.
{"formula": "Mg2Pt3Ga2", "space_group": "R-3m", "property": "orbital make-up of the electronic states", "method": {"name": "r²SCAN, with Löwdin's projections of the states", "program": "our DFT code", "known_error": "In our tests on 61 crystals, our DFT code and VASP agreed within 0.05 eV on a centre and 1 point on a share nine times in ten, but another choice of orbitals often changes a share by 10 to 60% of itself, and typically moves a centre by 0.1 eV, or by 0.3 for an early metal's d and 0.7 for a metal's p."}, "notes": ["Our DFT code projects the states on free atoms' orbitals, made orthogonal by Löwdin's method, and our own script averages over energy, so counts and shares are approximate.", "A shell's centre is the mean energy of the middle 80% of its filled states, over all its element's atoms, and its marks are the means around their 10% and 90% points. Its count includes its share of the bonds, so a formally empty shell has one too.", "Energies are from the Fermi level, and states are counted down to −12 eV, or −17 for Ga 4s and Ga 4p. A shell may have gaps between its marks, so its centre is a mean and needn't be a level. Weight in a distant band can pull a mark far out, and the centre too.", "Densities of states are of both spins, and are converged to about 5%, except beside narrow peaks and in dips. Those at the Fermi level are averaged over about 0.1 eV, so beside a steep edge they take in its tail.", "The rest of the states lies in shells that aren't named, such as most elements' outer s, or in no orbital, as between the atoms. Most metals' empty p shells aren't projected on, so their neighbours' counts and shares take in part of that weight.", "These states are calculated without spin–orbit coupling, which would split Pt 5d."], "structure": {"cell": {"a": 4.323, "c": 21.264}, "sites": [["Mg", "6c", 0, 0, 0.1301], ["Pt", "3a", 0, 0, 0], ["Pt", "6c", 0, 0, 0.2597], ["Ga", "6c", 0, 0, 0.387]], "relaxed_in": "r²SCAN", "starting_structure": "a calculated one from the Alexandria database"}, "values": {"filled_shells": {"Pt 5d": {"electrons_per_atom": 9.1, "centre_eV": -3.7, "lower_mark_eV": -5.7, "upper_mark_eV": -2.0}, "Ga 4s": {"electrons_per_atom": 1.3, "centre_eV": -7.3, "lower_mark_eV": -9.9, "upper_mark_eV": -2.0}, "Ga 4p": {"electrons_per_atom": 2.5, "centre_eV": -4.02, "lower_mark_eV": -7.6, "upper_mark_eV": -0.7}}, "states_at_the_fermi_level_per_eV_per_atom": 0.2, "mean_states_per_eV_per_atom_in_ranges_from_the_fermi_level": {"−1.5 to 0 eV": 0.32, "−0.3 to 0 eV": 0.24, "0 to 0.3 eV": 0.18, "0 to 1.5 eV": 0.22}, "shares_at_the_fermi_level_percent": {"Ga 4p": 38, "Pt 5d": 31, "Ga 4s": 6, "the rest": 26}, "states_at_the_fermi_level_per_eV_per_atom_of_its_element": {"Pt 5d": 0.14, "Ga 4s": 0.039, "Ga 4p": 0.27}}, "ground_state": {"method": "r²SCAN", "program": "our DFT code", "energy_above_hull_meV_per_atom": 7, "magnetic_order": "none"}, "notes_on_the_results": {"notes": ["Within 1.5 eV of the Fermi level the density of states, per eV and atom and averaged over about 0.1 eV, is highest (0.39) at −0.55 eV. Within 1.5 eV of the Fermi level it is lowest (0.16) at +0.45 eV."]}, "run_times": {"this_property": ["Our DFT code, r²SCAN single point with density of states (7 atoms, 10×10×10 k-mesh, 18×18×18 k-mesh for the density of states): 22 s on 16 vCPUs (AMD EPYC)."]}}